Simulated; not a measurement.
{"material": "amorphous Mg₀.₅Si₀.₅O₁.₂₉N₀.₁₄ on monolayer WS₂", "family": "amorphous insulators on monolayer channels", "design": {"channel": "WS2", "host": "Si", "guest": "Mg", "share": 0.5, "nitrogen": 0.1}, "what": "band alignment of amorphous Mg₀.₅Si₀.₅O₁.₂₉N₀.₁₄ and monolayer WS₂, as the mean of 4 stacks", "method": "A stack is periodic, with one perfect trigonal prismatic sheet of 12 formula units between the two faces of a film of the insulator. The film was melted and quenched alone by the learned potential PET-MAD, with every mass set to 25 u, and four hydrogens on each face, which extra anions balance (two H₂O in an oxide). Restraints kept it within 21 Å, the anions apart, and each hydrogen on an anion near its face. That potential, with D3's dispersion, laid the sheet on the film and set the stack's height. Then r²SCAN+rVV10 relaxed its atoms for up to about eight steps at Γ, and r²SCAN at one other k-point lined up the sheet and the film's middle by the potentials at their atoms. The insulator's edges are medians over 6 cells of the glass alone, which PET-MAD quenched and r²SCAN relaxed. They are from PBE0 with 1/ε∞ of exact exchange, in one snapshot of PET-MAD's zero-point and 300 K vibrations. The sheet is cut from the 2H crystal, as r²SCAN+rVV10 relaxes that. Its edges are the free sheet's in HSE06, each moved as spin–orbit coupling moves r²SCAN's. The code is our DFT code, but for the crystal, the spin–orbit shifts and the glass's ε∞, which are VASP's. VASP is version 6.6.1, in our patched build r9 for the channel, and its unpatched build for the permittivity. Stacks and cells of the glass are tested by their structures, with limits of our own, and those that fail are left out of the means. A stack fails if its film flew apart in the melt, if its film is polarised, if it holds a molecule of N₂, or if it partly crystallised. A cell of the glass fails for either of the last two reasons, and also counts as partly crystallised if neighbouring cations' bond-order vectors q₆ overlap by over 0.5 on average. One with a bond between two anions is also run in r²SCAN on 2×2×2 k-points, and fails unless it has a gap of at least 0.5 eV there. Any that fail several tests are counted under only one. The method's own check against measurements was made without these tests. A film counts as polarised if its ions' formal charges, such as −2 for O, add up to a dipole of over 15 e Å, or if its potential varies by over 1 eV with depth. That potential is r²SCAN's at the atoms, less the bulk glass's, averaged over each of six layers 3 Å deep, and without the part that the two surfaces share in the median of this design's films. The optical permittivity is from r²SCAN in VASP.", "check_against_measurements": {"summary": "This method failed its check, against 20 barriers for holes by photoemission on MoS₂ and WS₂ of one or more layers. A change of insulator was 1.31 eV off (root mean square), where 0.5 was allowed and predicting no change gives 1.28. The values were 1.0 eV off, and the worst, one each of TiO₂ and ZnO, 2.5 eV. Three changes of channel on silica were 0.95 eV off, against 0.57. Six conduction edges by internal photoemission were from 0.4 eV too low to 1.4 eV too high. These figures are from before hydrogen was tethered to the anions in the melt. The channel's gap, which the barrier for electrons subtracts, is unchecked, as are the density, the permittivity and the bonds.", "properties": {}}, "caveats": ["A stack has a gap if r²SCAN gives it over 0.3 eV at its one k-point. The others are averaged in, and the mean is unsound if they are the majority.", "By our own rule, a cell is partly crystallised if its cations' strongest Bragg peak is over half a perfect crystal's. Glassy ones have 0.15 to 0.4 of it, and some lie between.", "The hybrid's gaps of these glasses can miss those of real films by about 2 eV either way. Silica's is 9.9 eV against a measured 8.9 (Afanas'ev and Stesmans, 2000).", "The quick quench leaves defects in some films, such as molecules of water, or silicon with under four anions."], "caution": "Some of these results are doubtful; see the notes after them.", "against_photoemission": "This very pair wasn't compared. In the check's SiO₂ on monolayer WS₂, the barrier for holes is 0.97 eV above one group's measured value. In the check's SiO₂ on multilayer WS₂, the insulator's conduction edge over the channel's valence edge is 0.59 eV above one group's measured value, and the barrier for holes is 0.85 eV above one group's measured value. Nitrogen moves the valence edge, and this design may miss by another amount.", "percent_of_stacks_with_a_gap": 100.0, "channel_gap_ev": 2.09, "values": {"electron_barrier_ev": 2.071, "hole_barrier_ev": 2.54, "insulator_gap_ev": 6.7, "density_g_cm3": 2.527, "optical_permittivity": 2.503}, "standard_errors_of_sampling": {"electron_barrier_ev": 0.254, "hole_barrier_ev": 0.26, "insulator_gap_ev": 0.085, "density_g_cm3": 0.034, "optical_permittivity": 0.027}, "standard_deviation_between_stacks_ev": 0.501, "with_the_glass_edges_from": {"r2scan": {"electron_barrier_ev": 1.168, "hole_barrier_ev": 0.581}, "hse06": {"electron_barrier_ev": 1.422, "hole_barrier_ev": 1.323}, "dielectric_dependent_pbe0_at_rest": {"electron_barrier_ev": 2.223, "hole_barrier_ev": 2.643}}, "tests_of_the_structures": {"stacks": {"calculated": 16, "passed": 4, "holding_nitrogen_gas": 1, "polarised": 11}, "cells_of_the_glass": {"calculated": 6, "passed": 6}}, "estimate_for_four_sheets": {"how": "No such stack was calculated. Four free sheets' edges are placed by the potentials at their outermost sheet's atoms, in the monolayer's line-up. They are from a 6×6 k-mesh, which can widen the gap by about 0.1 eV.", "electron_barrier_ev": 2.106, "hole_barrier_ev": 2.921, "channel_gap_ev": 1.674}, "definitions": "The barrier for holes is the channel's valence edge less the insulator's, and that for electrons is the insulator's conduction edge less the channel's. By our own rule, the glass's valence edge passes over one filled level for every 20 anions, which in oxides usually puts it 0.2 to 0.7 eV under the highest, and with nitrogen can put it further. Its conduction edge passes over up to as many empty levels that are spread over fewer than ten atoms.", "notes_on_the_results": {"caveats": ["The barriers rest on the dipoles of the film's faces, which the potential and the assumed amount of hydrogen set, and the standard errors leave that out. The potential feels no long-range field, and nothing keeps a film unpolarised. So a stack's barriers are for the film's middle, between faces whose own can differ by up to 1 eV in the stacks that count. An insulator that is grown on a sheet may meet it quite differently, and its screening of the sheet's gap isn't included."]}, "run_times": ["r²SCAN and HSE06 on the channel in our DFT code, 2 runs (3 to 12 atoms): 22 to 28 s each on 16 vCPUs (AMD EPYC, Intel Xeon).", "melt, quench and vibrations of the glass with PET-MAD, 6 runs (126 atoms): 2,773 to 2,915 s each on 4 vCPUs (AMD EPYC).", "r²SCAN relaxation of the glass in our DFT code, 6 runs (126 atoms): 111 to 414 s each on 16 vCPUs (AMD EPYC).", "levels of the glass in our DFT code, once with HSE06 and twice with dielectric-dependent PBE0, 6 runs (126 atoms): 285 to 457 s each on 16 vCPUs (AMD EPYC).", "melt and quench of the film with PET-MAD, 16 runs (148 atoms): 2,473 to 2,885 s each on 4 vCPUs (AMD EPYC).", "relaxation of the sheet on the film with PET-MAD and D3, 16 runs (184 atoms): 605 to 832 s each on 4 vCPUs (AMD EPYC).", "r²SCAN+rVV10 relaxation of the stack in our DFT code, 16 runs (184 atoms): 73 to 186 s each on 16 vCPUs (AMD EPYC, Intel Xeon)."]}